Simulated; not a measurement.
{"formula": "Na6Mn3Cl14", "space_group": "P3", "property": "effective masses", "method": {"name": "r²SCAN+U+rVV10 without spin–orbit coupling or phonons, as the bare bands' conductivity masses, averaged over each edge's carriers at 300 K", "program": "The DFT code and BoltzTraP2 26.3.1"}, "notes": ["A carrier's mass is the harmonic mean over directions.", "The distance to the next band is the least at one k-point, among the states within 0.1 eV of the edge.", "A density-of-states mass is that of one band with both spins which would hold as many carriers.", "The moments are held in their order, which a real crystal may have lost at 300 K. Another order, even of nearly the same energy, can halve or double a heavy mass.", "Values are capped at 50 mₑ. A heavier mass is only rough, and the interpolation's noise can make it far too light.", "These masses can depend strongly on the U, and with the same U two codes differed by a quarter in one of our tests. Real carriers in such a crystal may hop as small polarons, which are left out.", "Coordinates of k are in the reciprocal axes of the conventional cell.", "The remaining notes are on the crystal's structure and ground state.", "In our tests on five chlorides and bromides, the gap in r²SCAN with a U was up to 1.5 eV too narrow.", "r²SCAN+U+rVV10 can choose the wrong magnetic order, or give one to a crystal that really has none."], "caution": "Some of these results are doubtful; see the notes after them.", "values": {"electron_mass_mₑ": "over 50", "electron_masses_by_direction_mₑ": {"in the ab plane": "over 50", "along c": "over 50"}, "electron_density_of_states_mass_mₑ": 15, "effective_density_of_conduction_states_at_300_K_per_cm3": 1.4e+21, "conduction_bottom_at": "L", "distance_to_the_next_conduction_band_of_its_spin_eV": 0.0, "distance_to_the_conduction_bottom_of_the_other_spin_eV": 1.77, "hole_mass_mₑ": 15, "hole_masses_by_direction_mₑ": {"in the ab plane": 49, "along c": 6.4}, "hole_density_of_states_mass_mₑ": 9.1, "effective_density_of_valence_states_at_300_K_per_cm3": 6.9e+20, "valence_top_at": "near k = (0.67, −0.33, 0.01)", "distance_to_the_next_valence_band_of_its_spin_eV": 0.0, "distance_to_the_valence_top_of_the_other_spin_eV": 0.5}, "structure": {"cell": {"a": 10.141, "c": 6.403}, "sites": [["Na", "3d", 0.059, 0.4642, 0], ["Na", "3d", 0.2467, 0.21, 0.4954], ["Mn", "1a", 0, 0, 0.0757], ["Mn", "1b", "1/3", "2/3", 0.5878], ["Mn", "1c", "2/3", "1/3", 0.5121], ["Cl", "1a", 0, 0, 0.7109], ["Cl", "1b", "1/3", "2/3", 0.2223], ["Cl", "3d", 0.0376, 0.2275, 0.2351], ["Cl", "3d", 0.1601, 0.7269, 0.756], ["Cl", "3d", 0.4616, 0.1818, 0.7209], ["Cl", "3d", 0.5134, 0.3843, 0.3017]], "relaxed_in": "r²SCAN+U+rVV10 (U = 1.7 eV on Mn)", "starting_structure": "a calculated one from the Alexandria database"}, "ground_state": {"method": "r²SCAN+U+rVV10", "program": "dft", "energy_above_hull_meV_per_atom": 43, "magnetic_order": "ferromagnetic", "kind_of_order_is_decided_in_this_method": false}, "notes_on_the_results": {"notes": ["Electrons, whose edge lies at L: 180 mₑ in the ab plane and 64 along c, with a harmonic mean of 110. Their density-of-states mass, that of one band with both spins which would hold as many carriers as all their valleys do, is 14.9 mₑ. At the edge's own wavevector, the next band of its spin lies 0.02 eV higher. Among the states within 0.1 eV of the edge, that vertical distance falls to zero. The other spin's edge lies about 1.77 eV higher.", "HSE06 puts the valence top at Γ, so the holes' masses may differ from these.", "The gap of these bands, 0.92 eV, is well under HSE06's, 1.80, but HSE06 can overstate the gaps of such compounds, so either may be the nearer.", "The remaining notes are on the crystal's structure and ground state.", "The magnetic order is undecided, since the lowest states are too close to rank with confidence.", "The gap depends on the order: in r²SCAN+U+rVV10 and on the same k-points, another state, with a net moment of 3.0 μB per formula unit, has a gap that is 0.06 eV wider."], "on_the_method": {"known_error": "We have no test on magnets or on bands as narrow as its electrons' and holes', whose masses depend strongly on the functional and the U, and whose real carriers often hop as small polarons."}}, "run_times": {"this_property": ["r²SCAN+U+rVV10 single point with band energies, 5 runs (23 atoms, 72 k-points, spin-polarised): from 49 s (bands at 22 k-points) to 5.2 min (bands at 320 k-points) on 16 vCPUs, summing to 11 min.", "BoltzTraP2, band interpolation and Boltzmann transport (23 atoms, 8 bands, 122 irreducible k-points): 5 s on 4 vCPUs (AMD EPYC).", "Together these used 3.0 vCPU-hours."]}}